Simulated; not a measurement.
{"formula": "CdSbP", "space_group": "C2", "property": "point defect", "of": {"defect": "interstitial H"}, "method": {"name": "r²SCAN+rVV10 supercell at one k-point, searched from several starting structures in PBEsol, corrected for its size, and set against HSE06's band edges", "program": "VASP 6.6.1, with our DFT code for the band edges and the permittivity, and pydefect 0.10.1 for the correction", "known_error": "Hydrogen's levels were 0.07 eV from measured ones on average in eight semiconductors; formation energies were 0.5 eV off for Schottky and Frenkel pairs, nearly all in halides, and a like calculation of neutral oxygen vacancies was 0.8 eV off."}, "notes": ["Charges from +1 to −1 were calculated, in a supercell of 48 atoms whose images lie 11.5 Å apart. There, at one mean-value k-point, away from Γ, VASP relaxed 13 defect structures with PBEsol, and then, with r²SCAN+rVV10, the best at each charge that the defect held. A relaxation stops, often at its first step in the second functional, once it is predicted to gain under 4 meV more in the first or 8 meV in the second, and that gain is counted. One that runs out of steps may have up to 50 meV left. The size correction (after Kumagai and Oba) uses a static permittivity of 19 to 24 by axis.", "H₂ is taken as no richer than at 1000 K and 1 bar, and all else is at 0 K.", "Only its likeliest places were calculated, so a lower one may have been missed. Only the nearest neighbours are listed, so longer bonds may be left out."], "caution": "The crystal's structure or ground state is in some doubt; see the notes after the results.", "values": {"host_band_gap_eV": 0.71, "stable_charges": [1, 0], "transition_levels": [{"charges": "+1/0", "above_valence_band_eV": 0.7, "below_conduction_band_eV": 0.01, "kind": "shallow donor"}], "formation_energy_with_fermi_level_at_valence_band_top_eV": {"+1": 0.6, "0": 1.31, "-1": 2.44}, "formation_energy_with_fermi_level_in_mid_gap_eV": 0.96, "growth_for_these_energies": {"favours_the_defect": "most", "chemical_potentials_from_elements_at_0_K_eV": {"H": -0.71}, "in_equilibrium_with": ["H₂ gas at 1000 K and 1 bar"]}}, "structure": {"cell": {"a": 4.75, "b": 11.494, "c": 6.212, "beta": 111.72}, "sites": [["Cd", "2a", 0, 0, 0], ["Cd", "2b", 0, 0.3053, 0.5], ["Sb", "4c", 0.0273, 0.6653, 0.7815], ["P", "4c", 0.1934, 0.358, 0.1681]], "relaxed_in": "r²SCAN+rVV10", "starting_structure": "a calculated one from the Alexandria database"}, "ground_state": {"method": "r²SCAN+rVV10", "program": "our DFT code", "energy_above_hull_meV_per_atom": 64, "magnetic_order": "none"}, "repeats": [{"of": "the study of a defect", "report": ["With r²SCAN+rVV10, our DFT code recomputed the charge states that are stable or nearly so, on VASP's structures, with its own PAW files and elemental energies. The conditions of growth, the permittivity and HSE06's shift of the band edges weren't recomputed. Our DFT code's orbitals weren't examined, so VASP's runs decide which states count, and which of them move with a band edge. VASP's values are in brackets. Counting from the valence-band top, it has (+1/0) shallow, under 0.01 eV from the conduction-band bottom by a hydrogen-like model (shallow, under 0.01 eV from the conduction-band bottom by a hydrogen-like model). The defect's formation energy in mid-gap is 0.96 eV (0.96 eV), and its cost as H⁺ at the valence-band top is 0.60 eV (0.60 eV). A shallow level comes from our DFT code's own mass, but the search for a deeper state wasn't repeated.", "VASP finds no acceptor level, and the states that our DFT code repeated give none. A shallow level is a hydrogen-like estimate from our DFT code's own mass, and the search for a deeper state wasn't repeated."], "run_times": {"this_calculation": ["Our DFT code, r²SCAN+rVV10 single point, 2 runs (1 k-point): 36 s (49 atoms, charged cell) and 41 s (48 atoms) on 4 vCPUs (Intel Xeon).", "pydefect, finite-size charge corrections: 3 s on 4 vCPUs (AMD EPYC).", "Our DFT code, r²SCAN+rVV10 single point with band energies, 2 runs (6 atoms, 180 k-points): 20 s (bands at 4 k-points) and 20 s (bands at 26 k-points) on 4 vCPUs (Intel Xeon).", "Together these used 8.0 vCPU-minutes."]}}], "notes_on_the_results": {"notes": ["Aligned by the mean electrostatic potential, HSE06's valence-band top lies 0.14 eV below r²SCAN+rVV10's, and its conduction-band bottom 0.13 eV above r²SCAN+rVV10's, whose gap is 0.45 eV with the supercell's settings. These values leave out spin–orbit coupling, which hardly changes the ground state's gap. Unless it is said below, a deep level stays put while those edges move, so its depth changes by that edge's shift.", "The level (+1/0) is shallow: no deeper state of its electron was found by a search that began in PBEsol, and a hydrogen-like model with a calculated band mass of 0.24 free-electron masses binds it by under 0.01 eV. No negative state was found to be stable in the gap (though the crossing (+1/−1) lies only 0.20 eV inside the conduction band).", "At a charge of +1, it has 1 P at 1.44 Å, and one Cd atom has moved 0.9 Å away from it.", "At a charge of −1 it or the atoms near it can rearrange, but the best such structure that was found misses being stable by 0.42 eV where it comes nearest: it has 2 Cd at 1.86 to 1.96 Å.", "The remaining notes are on the crystal's structure and ground state.", "In r²SCAN+rVV10, a gap as narrow as this crystal's is often half the real one, or less."]}, "run_times": {"this_property": ["Our DFT code, r²SCAN single point, 2 runs (6 atoms): 9 s (60 k-points) and 45 s (240 k-points) on 4 vCPUs.", "Our DFT code, r²SCAN single point with band energies, 4 runs (6 atoms, 160 k-points): from 8 s (bands at 20 k-points) to 34 s (bands at 244 k-points) on 4 vCPUs (Intel Xeon), summing to 75 s.", "Our DFT code, HSE06 single point with band energies (6 atoms, 108 k-points, bands at 7 k-points): 2.8 min on 16 vCPUs (Intel Xeon).", "Our DFT code, r²SCAN single point with band energies (6 atoms, 180 k-points, bands at 4 k-points): 12 s on 4 vCPUs (Intel Xeon).", "Our DFT code, r²SCAN DFPT Γ-point phonons, permittivity and Born charges with their ground state (6 atoms, 160 k-points, 1,089-point k-mesh for the density and further k-points of its own for the field's response): 6.4 min on 16 vCPUs (Intel Xeon).", "pydefect, finite-size charge corrections, 13 runs: 2 to 4 s each on 4 vCPUs, summing to 32 s.", "Its runs, timed or not, include those on the perfect crystal, and any on an element, but not those behind its hull of competing phases."]}}